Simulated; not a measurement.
{"formula": "Tl2CuCdCl6", "space_group": "I4/m", "property": "electric field gradients and quadrupole couplings", "method": {"name": "r²SCAN+U+rVV10 (U = 3 eV on Cu)", "program": "dft", "known_error": "In our tests on 74 crystals, none a known magnet or with a U, 83 quadrupole couplings lay typically 10% from the measured ones, but small ones can be far off, and in four salts with nearly degenerate d orbitals Fe's Mössbauer splittings were mostly 1.6 to 3 times too large."}, "notes": ["The gradients are for atoms at rest. Vzz is the tensor's principal value of largest size. A coupling is the size of eQVzz/h, for the isotope's tabulated quadrupole moment Q (Stone, IAEA, INDC(NDS)-0833, 2021). A site's number counts its element's sites in the structure's order.", "Spin–orbit coupling is left out, which can move the gradients at and beside Tl. In our tests it moved some heavy elements' by next to nothing, and Bi's in Bi₂Se₃ by over half.", "We haven't compared a gradient at Tl with measurement, so the known error doesn't cover it.", "The gradients are those of the magnetic state, whose order, uneven filling of the orbitals or slight distortion can give a site a gradient or an asymmetry that the structure's symmetry forbids. Where it makes a site's atoms differ, the largest is given. An NQR line leaves out the hyperfine field of that order, which would split it.", "The remaining notes are on the crystal's structure and ground state.", "In our tests on five chlorides and bromides, the gap in r²SCAN with a U was up to 1.5 eV too narrow.", "r²SCAN+U+rVV10 can choose the wrong magnetic order, or give one to a crystal that really has none.", "Where Cu is beyond divalent, the gap and the moments can be false: r²SCAN with a U gave both to LaCuO₃, whose films are paramagnetic metals (Wang et al., arXiv:2504.07369, 2025)."], "caution": "The crystal's structure or ground state is in some doubt; see the notes after the results.", "structure": {"cell": {"a": 6.789, "c": 10.785}, "sites": [["Tl", "4d", 0, 0.5, 0.25], ["Cu", "2a", 0, 0, 0], ["Cd", "2b", 0, 0, 0.5], ["Cl", "4e", 0, 0, 0.265], ["Cl", "8h", 0.1713, 0.2902, 0]], "relaxed_in": "r²SCAN+U+rVV10 (U = 3 eV on Cu)", "starting_structure": "a calculated one from the Alexandria database"}, "values": {"sites": {"Tl": {"Vzz_1e21_V_per_m2": -3.18, "asymmetry": 0.01}, "Cu": {"Vzz_1e21_V_per_m2": -14.0, "asymmetry": 0.0, "Vzz_axis": "along c", "isotope": "63Cu", "quadrupole_coupling_size_MHz": 74.4, "highest_NQR_line_MHz": 37.2}, "Cd": {"Vzz_1e21_V_per_m2": -8.34, "asymmetry": 0.02}, "Cl1": {"Vzz_1e21_V_per_m2": 8.89, "asymmetry": 0.0, "isotope": "35Cl", "quadrupole_coupling_size_MHz": 17.6, "highest_NQR_line_MHz": 8.78}, "Cl2": {"Vzz_1e21_V_per_m2": 15.1, "asymmetry": 0.11, "isotope": "35Cl", "quadrupole_coupling_size_MHz": 29.7, "highest_NQR_line_MHz": 14.9}}}, "ground_state": {"method": "r²SCAN+U+rVV10", "program": "dft", "energy_above_hull_meV_per_atom": 30, "magnetic_order": "antiferromagnetic"}, "notes_on_the_results": {"notes": ["By Löwdin's projections, Cu's d orbitals hold 9.42 electrons, and dxy + dx²−y² − (dxz + dyz)/2 − dz² is −0.53, with z along the axis of Vzz. These counts move charge from anions to cations, so they compare only between sites with like neighbours, and to about 0.03 electron. A positive imbalance makes Vzz more positive, but uneven p orbitals, which aren't counted, often outweigh it.", "The remaining notes are on the crystal's structure and ground state.", "The electrons with a U may settle in several states, and this is the lowest that a search found in this cell."]}, "run_times": {"this_property": ["r²SCAN+U+rVV10 single point with electric field gradients (20 atoms, 108 k-points, spin-polarised): 56 s on 16 vCPUs (Intel Xeon).", "r²SCAN+U+rVV10 single point (20 atoms, 108 k-points, spin-polarised): 97 s on 16 vCPUs (Intel Xeon).", "Together these used 41 vCPU-minutes."]}}